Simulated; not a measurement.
{"formula": "Eu2PdH4", "space_group": "Pnma", "property": "band gap", "method": {"name": "HSE06, without phonons or spin–orbit coupling", "program": "our DFT code", "known_error": "In our tests on three rock-salt chalcogenides of divalent europium, HSE06's gap was 1 to 1.5 eV narrower than the measured one, and we have no test on its other compounds."}, "notes": ["The least direct gap is taken within one spin.", "With divalent europium this gap depends on the code: VASP's is usually about 0.3 eV narrower than our DFT code's.", "HSE06's band edges were sought on its k-mesh, at points where the ground state's bands lie at or near their edges, and where its own levels pointed to a narrower gap. So a place that symmetry doesn't fix is usually taken from those bands, and is only rough.", "HSE06 with spin–orbit coupling isn't set up here for magnets.", "Coordinates of k are in the reciprocal axes of the conventional cell.", "The remaining notes are on the crystal's structure and ground state.", "r²SCAN can make the volume of a compound of divalent Eu 5% too small.", "r²SCAN puts europium's filled 4f states too high, so the real gap may be much wider than r²SCAN's.", "r²SCAN can choose the wrong magnetic order, or give one to a crystal that really has none."], "structure": {"cell": {"a": 7.444, "b": 5.382, "c": 9.489}, "sites": [["Eu", "4c", 0.0093, 0.25, 0.1692], ["Eu", "4c", 0.3505, 0.25, 0.9092], ["Pd", "4c", 0.2612, 0.25, 0.5853], ["H", "4c", 0.173, 0.25, 0.4071], ["H", "4c", 0.4989, 0.25, 0.6024], ["H", "8d", 0.1758, 0.5257, 0.6571]], "relaxed_in": "r²SCAN", "starting_structure": "a measured one, of the deuterated compound, from the Crystallography Open Database"}, "values": {"band_gap_eV": 1.66, "gap_type": "indirect", "valence_top_at": "near k = (0, 0.18, 0)", "conduction_bottom_at": "zone-boundary point k = (0, 0.5, 0.5)", "least_direct_gap_eV": 1.86, "least_direct_gap_at": "near k = (0, 0.38, 0)", "band_gap_with_spin_orbit_eV": null}, "ground_state": {"method": "r²SCAN", "program": "our DFT code", "energy_above_hull_meV_per_atom": 26, "band_gap_eV": 0.47, "magnetic_order": "ferromagnetic"}, "notes_on_the_results": {"notes": ["Both edges belong to the majority spin."]}, "run_times": {"this_property": ["Our DFT code, HSE06 single point with band energies (28 atoms, 24 k-points, bands at 7 k-points, spin-polarised): 3.1 min on 16 vCPUs (AMD EPYC)."]}}